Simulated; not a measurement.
{"formula": "ZnRu2O6", "space_group": "P4_2/mnm", "property": "relaxed structure and formation energy", "method": {"name": "r²SCAN", "program": "dft", "known_error": "On oxides and halides in our tests, it missed measured formation enthalpies by 0.07 eV per atom and volumes by 1% on average. Its competing phases and elements may have used one too. Put on one zero, their energies agreed within 0.13 meV per atom in nine of ten, but about one magnetic run in fifty ended in another state."}, "notes": ["A learned potential took the relaxation's first steps, and DFT finished it. No distortion of lower symmetry was looked for, except any that an order of spins or orbitals brings, so the crystal may be unstable against one.", "The hull is built from a list of measured and predicted phases of these elements, in the same method. Most of those were relaxed by a learned potential and then loosely by DFT, which in a few left the potential's cell as it was.", "In our tests the cohesive energies of 22 transition metals missed by 0.4 eV per atom on average, and a compound carries its elements' errors in proportion.", "A label such as O1 counts that element's sites, in the structure's order.", "The formation energy is relative to hcp Zn, hcp Ru and O₂ molecules.", "Our list of phases has no other structure of this formula, so none was compared.", "The calculation leaves out spin–orbit coupling, which is strong on Ru, and can change or remove the moments, and with them the order and any gap.", "r²SCAN can choose the wrong magnetic order, or give one to a crystal that really has none."], "caution": "Some of these results are doubtful; see the notes after them.", "values": {"formation_energy_eV_per_atom": -1.194, "energy_above_hull_meV_per_atom": 0, "cohesive_energy_eV_per_atom": 4.65, "band_gap_eV": 0.29, "gap_is_direct": false, "least_direct_gap_eV": 0.33, "density_g_per_cm3": 6.31, "volume_Å3_per_atom": 10.63, "magnetic_order": "antiferromagnetic", "kind_of_order_is_decided_in_this_method": true, "net_moment_μB_per_formula_unit": 0.0, "dimensions_of_bonding": 3, "is_polar": false, "nearest_neighbours_Å": {"Ru–O": 1.92, "Zn–O": 2.06}, "neighbours": {"Zn": "6 O at 2.06 Å [ZnO₆ octahedron, angles 79 to 101°]", "Ru": "6 O (2 at 1.92, 2 at 1.94 and 2 at 1.95 Å) [RuO₆ octahedron, angles 75 to 99°]", "O1": "2 Ru at 1.95 Å and 1 Zn at 2.06 Å", "O2": "2 Ru at 1.92 and 1.94 Å and 1 Zn at 2.06 Å"}, "shortest_distances_of_other_pairs_Å": {"Zn–Ru": 2.99, "Ru–Ru": 3.09}, "lowest_mixture_of_other_formulas": [{"formula": "Ru2O5", "space_group": "C2/c", "share_of_atoms": 0.778, "formation_energy_eV_per_atom": -1.031, "structure_is_from": "Alexandria"}, {"formula": "ZnO", "space_group": "P6_3mc", "share_of_atoms": 0.222, "formation_energy_eV_per_atom": -1.636, "structure_is_from": "the Materials Project"}], "energy_above_that_mixture_meV_per_atom": -28}, "structure": {"cell": {"a": 4.592, "c": 9.074}, "sites": [["Zn", "2a", 0, 0, 0], ["Ru", "4e", 0, 0, 0.3296], ["O", "4f", 0.3165, 0.3165, 0], ["O", "8j", 0.2983, 0.2983, 0.3247]], "relaxed_in": "r²SCAN", "before_relaxation": {"source": "a guess, made by putting other elements into another crystal's structure, and relaxing or resizing it with learned potentials", "space_group": "P4_2/mnm", "cell": {"a": 4.533, "c": 9.134}, "sites": [["Zn", "2a", 0, 0, 0], ["Ru", "4e", 0, 0, 0.332], ["O", "4f", 0.3122, 0.3122, 0], ["O", "8j", 0.2961, 0.2961, 0.3249]]}}, "notes_on_the_results": {"notes": ["The relaxed crystal is itself among the listed phases, one built by analogy with a form of MgRu₂O₆.", "The band gap is indirect, from A to Γ. The least direct gap lies at a point near k = (0.39, 0.39, 0.5). Here k is in the reciprocal axes of the conventional cell.", "Without a U, the gap in r²SCAN of a compound with moments on an open d shell can be several times too narrow."]}, "run_times": {"relaxation_and_ground_state": ["The learned potential PET-MAD, first guess at the structure, which DFT may not use (18 atoms): 17 s on 4 vCPUs (Intel Xeon).", "r²SCAN single point, 11 runs (18 atoms): from 8 s (150 k-points, light settings) to 42 s (150 k-points, spin-polarised, light settings) on 4 vCPUs (AMD EPYC), summing to 3.6 min.", "r²SCAN single point, 9 runs (spin-polarised, light settings): from 8 s to 20 s (both of those: 36 atoms, 72 k-points) on 16 vCPUs (AMD EPYC), summing to 2.1 min.", "r²SCAN relaxation, 9 runs: from 10 s (18 atoms, 192 k-points, 6 steps) to 84 s (36 atoms, 100 k-points, spin-polarised, 9 steps) on 16 vCPUs (AMD EPYC), summing to 4.7 min.", "r²SCAN single point (18 atoms, 150 k-points, spin-polarised, light settings): 2.2 min on 16 vCPUs (AMD EPYC).", "r²SCAN single point with band energies, 2 runs (18 atoms, 192 k-points, spin-polarised): 15 s (bands at 20 k-points) and 26 s (bands at 73 k-points) on 16 vCPUs (AMD EPYC).", "Together these used 2.8 vCPU-hours."]}}